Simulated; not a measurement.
{"formula": "Hg2Cd2ZnTe5", "space_group": "I-4m2", "property": "lattice thermal conductivity", "of": {"temperature_K": 600}, "method": {"name": "the phonons' Boltzmann equation with three-phonon, four-phonon and isotope scattering, and wave-like tunnelling between branches, on forces from r²SCAN+rVV10", "program": "The DFT code, phono3py 4.13 and FourPhonon 1.3, with our own scripts for the force constants", "known_error": "In our tests near 300 K, some in PBEsol, crystals that were too anharmonic for this method or had imaginary modes came out at 0.3 to 4 times the measured value."}, "notes": ["Hg and Cd are ordered here on sites with like surroundings, over which a real sample may mix them at random. The conductivity is the ordered model's. Scattering by disorder is left out, so the disordered alloy's may be several times lower, above all where it mixes unlike masses.", "An element's sites are numbered in the order in which the structure lists them.", "Wavevectors q are in the reciprocal axes of the conventional cell.", "The values leave out spin–orbit coupling.", "The remaining notes are on the crystal's structure and ground state.", "The ground state's two gaps alone don't show whether spin–orbit coupling has inverted the bands.", "With spin–orbit coupling a gap in r²SCAN+rVV10 is usually too narrow, unless the bands are inverted, so it needn't be nearer the real one than the gap without."], "caution": "Some of these results are doubtful; see the notes after them.", "values": {"conductivity_W_per_m_K": null}, "structure": {"cell": {"a": 4.536, "c": 32.356}, "sites": [["Hg", "4e", 0, 0, 0.1985], ["Cd", "4e", 0, 0, 0.4046], ["Zn", "2a", 0, 0, 0], ["Te", "2c", 0, 0.5, 0.25], ["Te", "4f", 0, 0.5, 0.0438], ["Te", "4f", 0, 0.5, 0.6467]], "relaxed_in": "r²SCAN+rVV10", "starting_structure": "a calculated one, made by putting other elements into a structure from the Materials Project or the Crystallography Open Database and relaxing it with the learned potential PET-OMat"}, "ground_state": {"method": "r²SCAN+rVV10", "program": "dft", "energy_above_hull_meV_per_atom": 11, "magnetic_order": "none"}, "notes_on_the_results": {"notes": ["The conductivity isn't settled, since in displacements as large as thermal motion's at 600 K the cubic forces are 34.9% of the harmonic ones, and we trust force constants of the lattice at rest only up to 30%. The fitted force constants give no imaginary phonon.", "Its phonons' widths are on average 16.7% of their frequencies, counting none as over 100%, where we trust this perturbation theory only up to 8%. Without four-phonon scattering, whose calculated rates are unsure once they are so high, the mean width would be 5.2%. The solution itself came to 0.37 W/(m K), as a mean over directions. That and the figures below may be far off, and count as no values. In our tests, crystals that were too anharmonic mostly came out at 0.4 to 0.9 times their measured conductivities, but CuI at 4 times. The force constants were fitted to the forces in 128 randomly displaced supercells, with Born charges found by perturbation theory with r²SCAN.", "By direction, the solution came to 0.40 W/(m K) in the plane of a and b, and 0.30 along c.", "The heat capacity is 1.24 MJ/(m³ K). In displacements as large as classical thermal motion's, the cubic forces are 35% of the harmonic ones. The strongest bonds set that figure, which says little of a loosely held atom. Over all the modes, most of which carry little heat, the phonons' widths are on average 16.7% of their frequencies, and would be 5.2% without four-phonon scattering. Four-phonon collisions make 51% of the scattering of those that carry the heat.", "Half of the heat is carried by phonons below 45 cm⁻¹, and nine tenths below 82, in a spectrum that reaches 181. Half is carried by free paths of over 2.8 nm, in modes that hold 3.1% of the heat capacity. Half is carried by phonons that are faster than 1.2 km/s, and half by those that live longer than 2.4 ps. These medians follow whichever modes still carry the heat, so more scattering can raise them.", "By frequency, in steps of 20 cm⁻¹ from zero, the shares of the heat are 22, 22, 29, 17, 5 and 2%, with 4% above 120. By branch, counted from the lowest at each wavevector, the first 6 carry 11, 9, 1, 1, 4 and 5%, and the other 24 together 68%.", "These are the 8 modes with the largest shares of the heat on this mesh of 1,014 wavevectors, each with its number of equivalent wavevectors, its frequency, speed and lifetime, and their joint share: branch 2 at q = (0, 0, 1/3), ×2, 6 cm⁻¹, 1.7 km/s, 100 ps, 3.3%; branch 1 at q = (0, 0, 1/3), ×2, 6 cm⁻¹, 1.7 km/s, 100 ps, 3.3%; branch 1 at q = (1/13, 0, 1/3), ×8, 8 cm⁻¹, 1.2 km/s, 25 ps, 2.8%; branch 1 at q = (1/13, 0, 0), ×4, 6 cm⁻¹, 1.1 km/s, 39 ps, 2.1%; branch 2 at q = (1/13, 0, 1/3), ×8, 9 cm⁻¹, 1.4 km/s, 13 ps, 1.9%; branch 7 at q = (1/13, 1/13, 1/3), ×8, 28 cm⁻¹, 2.2 km/s, 4.9 ps, 1.5%; branch 9 at q = (2/13, 1/13, 2/3), ×16, 45 cm⁻¹, 2.5 km/s, 2.1 ps, 1.2%; branch 9 at q = (2/13, 1/13, 1/3), ×16, 41 cm⁻¹, 2.7 km/s, 1.5 ps, 1.1%. The modes nearest Γ also stand for the longer waves that the mesh misses, so their shares, and those of the lowest frequencies, depend on the mesh. The four-phonon rates are sampled at random, so the lifetime and share of a mode that is scattered mostly that way can be far off.", "It would be 134% higher without four-phonon scattering, the same with one isotope of each element, and 1% lower by relaxation times, which treat every collision as resisting the flow. The rise without four-phonon scattering is more than those collisions' share suggests, partly since it rests on modes with little other scattering, which are sampled coarsely. Tunnelling between modes gives 38% of it, or 0.14 W/(m K), which is left out of the shares of the heat above. Our own correction for the longest sound waves, which phono3py's mesh samples poorly, gives 3% of the conductivity. In grains of 100 nm, whose walls scatter every phonon, it is 0.35 W/(m K), or 95% as much. Of the heat in those grains, tunnelling aside, half is carried below 47 cm⁻¹ and nine tenths below 83, and the lowest three branches carry 16%. With the bulk crystal's tunnelling, the conductivity within such a grain is 0.39 W/(m K) along a, 0.39 along b and 0.26 along c. Tunnelling isn't calculated again for the mean values without four-phonon scattering, with one isotope of each element and in grains, but is held at 0.14 W/(m K).", "By the fitted force constants, the lowest optical mode at Γ is 14 cm⁻¹, moving the atoms mostly perpendicular to c, with 75% of its kinetic energy on Hg and 23% on Te (13% on Te1); and the lowest mode of the waves that double the cell, at q = (1/2, 1/2, 0), is 13 cm⁻¹, with 76% of its kinetic energy on Hg and 23% on Te (11% on Te3 and 11% on Te1). Under 40 cm⁻¹ the fit can be off by tens of cm⁻¹, and can hide a weak instability.", "At 600 K its phonons are strongly damped. Heat then also shifts their frequencies, which is left out, and can change the value by a third or more.", "Its harmonic spectrum, by frozen waves, leaves it unsettled whether any mode is imaginary.", "The remaining notes are on the crystal's structure and ground state.", "In r²SCAN+rVV10, a gap as narrow as this crystal's is often half the real one, or less."]}, "run_times": {"this_property": ["Drawing of randomly displaced supercells: 1 s on 4 vCPUs (AMD EPYC).", "r²SCAN+rVV10 single point, 132 runs: from 22 s (30 atoms, 24 k-points) to 2.8 min (50 atoms, 48 k-points) on 16 vCPUs (AMD EPYC), summing to 1.8 h.", "r²SCAN DFPT permittivity and Born charges with their ground state (10 atoms, 128 k-points, further k-points of its own for the field's response): 52 s on 16 vCPUs (AMD EPYC).", "phono3py and FourPhonon, phonon Boltzmann transport with three-phonon scattering and randomly sampled four-phonon processes, after a fit of force constants to given forces (10 atoms, 1,014 three-phonon q-points): 5.5 min on 16 vCPUs (AMD EPYC).", "Together these used 31 vCPU-hours."]}}